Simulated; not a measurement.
{"fragment": "Zn(C2H5)2F", "formula": "ZnC4H10F", "face": "Rh(111)", "about": "Part of a network of reactions for the thermal atomic layer deposition of Rh on itself. The slab was cut from the crystal at rev-vdW-DF2's lattice (a = 3.811 Å), and is 6.6 Å thick, with its lowest 50% of atoms held. In rev-vdW-DF2's tests of this slab with Cl, CO and an adatom, a finer k-mesh than the energies' moved an energy of adsorption by up to 0.01 eV (0.6%), a wider cell (where the site was the same) by 0.04 eV (2.1%), and more held layers by 0.06 eV (3.0%), where the percentages are of those energies' mean size. The clean slab has no moment in rev-vdW-DF2, but r²SCAN+rVV10 has a magnetic state that is 3 meV an atom lower, which isn't used.", "method": "Plane-wave PAW DFT. rev-vdW-DF2 made the structures and vibrations, from starts that learned potentials proposed, and r²SCAN+rVV10, optB88-vdW and RPBE are single points on those structures. optB88-vdW is close kin to rev-vdW-DF2, so their agreement shows little, and RPBE has no dispersion, so it binds large fragments too weakly. A star marks what is adsorbed. Each fragment is alone in its cell on a clean face, where a film that grows is crowded and rough. Energies are electronic, with no zero-point energy unless they say so. The slab is Rh64, with its lowest 32 atoms held, in a cell of 1.01 nm² by 22.5 Å, with a dipole correction. Its k-mesh is 2×2 shifted for structures and 3×3 shifted for energies, which are extrapolated from a Gaussian smearing of 0.2 eV. Each energy had a search for lower electronic states. rev-vdW-DF2's also tested for a magnet, and the other methods have spin only where it found one. Free molecules and solids were relaxed in rev-vdW-DF2 too, in cells and meshes of their own, and each method has one cutoff for them and the slab. Atoms count as bonded within 1.22 times the sum of their covalent radii plus 0.1 Å, and hollows of different stacking aren't told apart. Wavenumbers are with the slab held still, so by the reduced mass the stretch of a bond to one of its atoms is too low, by up to about half where that atom is much the lighter.", "search": "The learned potential PET-MAD relaxed 112 starts, which were made by docking it at random sites. It then tried 96 changes to the lowest. Another learned potential relaxed 144 more starts. DFT relaxed 3 of the proposed structures.", "known_errors": ["Against 9 binding energies of H, O and small molecules on Ru, Rh and Ir, derived from measurements, the mean absolute error was 0.33 eV (29% of the mean size) in rev-vdW-DF2, 0.49 (43%) in r²SCAN+rVV10, 0.33 (29%) in optB88-vdW and 0.29 (25%) in RPBE. In rev-vdW-DF2, all of them were too strong. RPBE's error is mostly that of NH₃ and two alkanes, which it binds too weakly or not at all. In rev-vdW-DF2, 7 differences between them of over 0.2 eV (0.61 on average) were 25% off, and 100% had the right sign. So rev-vdW-DF2 missed our pass mark (0.2 eV and 25%, with differences under 50% off and 85% right in sign). Trends between faces are barely tested. No measured case had a halogen, a precursor or a large ligand, or was on Mo or a compound.", "In all 26 whole reactions that were checked against tabulated enthalpies (of metal halides, carbonyls and RuO₄), all four methods put the way from the gaseous precursor to the film too far uphill, by a mean 1.6 to 1.9 eV a molecule (47% to 57% of the mean size). Their spread doesn't show this error, and how it's shared among the steps is unknown.", "A random 75 early fragments were searched again, about three times as hard and from another seed. In rev-vdW-DF2 that found a state over 0.1 eV lower (3% of a mean formation energy) in 6 of them, by at most 0.8 eV. The larger ones among them had had about 50 to 65 starts on PET-MAD, where later ones have 112."], "first_starts_that_became_something_else_on_PET-MAD": {"Zn(C2H5)F* + C2H5*": 104, "ZnF* + 2 C2H5*": 6}, "outcome": "No minimum was found in which it stays whole. In rev-vdW-DF2 the lowest of its starts relaxed to ZnF* + 2 C2H5*.", "run_times": ["a search for a fragment's poses with the learned potential PET-MAD (80 atoms): 1,507 s on 16 vCPUs (Intel Xeon).", "relaxations with a learned potential, and not DFT (80 atoms): 31 s on one shared H100.", "rev-vdW-DF2 relaxation of a slab, 4 runs (64 to 80 atoms): 27 to 544 s each on 16 vCPUs (AMD EPYC, Intel Xeon).", "rev-vdW-DF2 single point on a slab, with a search for lower electronic states, 2 runs (64 atoms): 21 to 254 s each on 16 vCPUs (AMD EPYC).", "r²SCAN+rVV10 single point on a slab, with a search for lower electronic states (64 atoms): 103 s on 16 vCPUs (AMD EPYC).", "optB88-vdW single point on a slab, with a search for lower electronic states (64 atoms): 43 s on 16 vCPUs (AMD EPYC).", "RPBE single point on a slab, with a search for lower electronic states (64 atoms): 26 s on 16 vCPUs (AMD EPYC)."]}